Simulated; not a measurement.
{"conductor": "CuAl2 (θ phase)", "boundary": "(112)[1-10] symmetric tilt boundary", "disorientation_deg": 59, "guest": "C as an interstitial", "series": ["The resistance that guests add to the (112)[1-10] symmetric tilt boundary of CuAl2 (θ phase)", "The resistance that C adds to conductors' grain boundaries"], "method": "Landauer transmission at zero bias between two semi-infinite perfect crystals, from plane-wave PAW DFT in our DFT code, in r²SCAN, PBEsol and LAK (the meta-GGA of Lebeda, Aschebrock and Kümmel), all on one structure. The junction's potential comes from a slab of 276 atoms, with about 15 Å or more of each crystal, k-points that span 38 Å or more, a Gaussian smearing of 0.1 eV and no search for lower electronic states. Each crystal's potential comes from a bulk run of its own. The plane waves fade out smoothly around 450 eV in r²SCAN, 390 eV in PBEsol and 570 eV in LAK. The conductance per area, G, is averaged over the electrons' energies at 300 K, with the atoms at rest, and is summed over 428 inequivalent k-points in r²SCAN, which the program refined. With G₁ and G₂ the perfect crystals' ballistic conductances, the specific resistance is 1/G − (1/G₁ + 1/G₂)/2, a formula that takes the arriving electrons' directions to be randomised. 1 fΩ m² is 10⁻¹⁵ Ω m². Those sizes and methods are of the cell with 1.21 guests per nm². The clean boundary has the same cutoffs, in its own repeat.", "structure_found_by": "The clean boundary is flat, ordered and at 0 K. 14,672 trials on interatomic potentials, ranked by the learned potential PET-MAD, proposed its forms, at the crystal's own composition. r²SCAN relaxed the best in a periodic bicrystal, whose boundaries are about 12 Å apart, and this is the lowest that ended soundly, or the simplest that ties with it. It was then set between two perfect crystals at r²SCAN's lattice, which were held at the offset of that bicrystal's grains, and r²SCAN relaxed the 18 Å between them again, in a slab with about 7 Å or more of each. At 1.21 guests per nm², a learned potential proposed the guest's sites, r²SCAN relaxed 6 of them, and the lowest sound one was taken. Every cell was relaxed as a bicrystal with guests at one of its two boundaries, whose grains could part and slide, and then between perfect crystals as the clean one was. The guests are an ordered array, and not a random one. The dilute guest had no moment over 0.1 μB, so no cell has spin.", "tests": "On 15 ordered grain boundaries in 11 conductors, 25 Å of each crystal in the slab changed the resistance by at most 0.5%. Relaxing a region about 10 Å thicker around each of those boundaries changed its resistance by at most 2%. As a second code, SIESTA with TBtrans repeated 200 of our smaller ordered boundaries in PBEsol, on the same structures and by the same formula. Of those, 95 had a guest, and 183 were drawn at random. It gave no result on 2 more. Our DFT code's whole resistance differed from SIESTA's by a median 1.3%, and by at most 20%. In seven null tests, in which the guest was the host's own atom in a shaken supercell, the resistance came within 1.5% of the clean boundary's, and our margin for a real change is twice that. Without the refined run, what the guests add in the main method moved by a median 0.2% of the clean boundary's resistance, and by at most 3%, in 51 cells of 19 cases. A null test at copper's coherent twin was then 3.6% off, so without that run the margin is 7% at a boundary that reflects under a tenth.", "lab_check": "We found no usable measurement of what a known amount of an impurity adds to a boundary's resistance. On elemental metals' clean boundaries this method missed its lab check, as in earlier studies, since real polycrystals resisted up to several times as much.", "doubts": ["Some of these results are doubtful; see the notes after them."], "the_dilute_site": {"about": "In r²SCAN, PBEsol and RPBE, on r²SCAN's structures, scaled to each method's lattice, at a fixed length and at 0 K. A negative energy favours the boundary over the guest's lowest such site in the bulk. In 20 tests, twice the area moved such an energy by about 0.04 eV on average (3 to 6% of the mean size), and by 0.2 eV at most. The lab check above isn't of these energies.", "sort": "an added atom", "distance_from_the_boundary's_plane_A": 1.05}, "by_coverage": [{"guests_per_nm2": 1.21, "guests'_spacing_along_their_rows_and_between_those_A": [9.8, 8.5], "doubts": ["Some of these results are doubtful; see the notes after them."], "results": {"r²SCAN": {"specific_resistance_fOhm_m2": 0.794, "conductance_per_fOhm_m2": 0.5557, "perfect_crystal's_ballistic_conductance_per_fOhm_m2": 0.994, "percent_of_channels_reflected": 44.1, "program's_estimate_of_the_k_sum's_error_in_the_conductance_percent": 0.9}, "PBEsol": {"specific_resistance_fOhm_m2": 0.712, "conductance_per_fOhm_m2": 0.5936, "perfect_crystal's_ballistic_conductance_per_fOhm_m2": 1.03, "percent_of_channels_reflected": 42.2, "program's_estimate_of_the_k_sum's_error_in_the_conductance_percent": 0.8}, "LAK": {"specific_resistance_fOhm_m2": 0.825, "conductance_per_fOhm_m2": 0.5402, "perfect_crystal's_ballistic_conductance_per_fOhm_m2": 0.974, "percent_of_channels_reflected": 44.6, "program's_estimate_of_the_k_sum's_error_in_the_conductance_percent": 0.9}}, "clean_boundary's_specific_resistance_fOhm_m2": {"r²SCAN": 0.588, "PBEsol": 0.516, "LAK": 0.612}, "added_resistance_fOhm_m2": {"r²SCAN": 0.206, "PBEsol": 0.196, "LAK": 0.212}, "added_as_percent_of_the_clean": {"r²SCAN": 35, "PBEsol": 38, "LAK": 35}, "agreement": "All 3 methods with a value have it raise the resistance, by 35% to 38%.", "in_r²SCAN": {"guest's_neighbours_within_1.25_times_its_shortest_bonds_A": {"Al": [1.95, 1.97, 2.03, 2.05, 2.07]}, "widening_over_the_clean_boundary_A": 0.07, "grains'_slide_from_the_start_A": 0.04, "largest_change_in_a_distance_under_3.5_A_from_the_start_A": 0.04, "guest's_Bader_charge_e": "left out, as the program doubted its basins"}, "notes_on_the_results": {"doubts": ["In r²SCAN and PBEsol and LAK this cell or the clean one lacks the second, refined self-consistent run, so their difference is less sure."]}}], "the_boundary": {"about": "In r²SCAN, for the clean boundary in the periodic bicrystal. A bond joins unlike atoms within 3.2 Å. An atom is disturbed if its neighbours lie, as a root mean square, over a tenth of the shortest bond from their places in either grain. So small an energy is sensitive to the k-points. ", "lattice_constants_A": [6.001, 6.001, 4.8], "energy_J_m2": 0.232, "excess_volume_A3_per_A2": 0.06, "repeat's_area_A2": 82.8, "the_boundary's_plane_is": "no mirror or glide plane", "disturbed_atoms_per_nm2": 41.1, "net_bonds_missing_per_nm2": -7.3, "shortest_distances_A": {"bicrystal": {"Al–Al": 2.61, "Al–Cu": 2.39, "Cu–Cu": 2.39}, "bulk": {"Al–Al": 2.7, "Al–Cu": 2.56, "Cu–Cu": 2.4}}}, "structure_at_1.21_guests_per_nm2": {"guest's_place_among_the_atoms_between_counted_from_0": 45, "repeat_in_the_plane_A": [[8.4873, 4.8752, 0.0], [0.0, 9.7504, 0.0]], "lower_crystal": {"fills_the_heights_below_A": 3.462, "vectors_A": [[0.0, 4.8752, 0.0], [-8.4873, 0.0, 0.0], [4.2436, -1.1814, 2.089]], "atoms_A": [["Cu", 3.239, 4.833, 5.884], ["Cu", 3.239, 3.652, 7.973], ["Al", 1.117, 8.447, 6.549], ["Al", 5.361, 4.913, 7.307], ["Al", 4.009, 7.271, 5.884], ["Al", 2.469, 6.09, 7.973]]}, "atoms_between_A": [["Cu", 3.234, 10.897, 3.781], ["Al", 2.469, 3.585, 3.784], ["Cu", 3.242, 6.022, 3.793], ["Al", 2.469, 8.456, 3.782], ["Cu", 7.483, 10.898, 3.781], ["Al", 8.252, 13.332, 3.782], ["Cu", 7.487, 6.019, 3.78], ["Al", 8.247, 8.46, 3.778], ["Al", 5.369, 4.761, 4.446], ["Al", 5.355, 9.642, 4.444], ["Al", 1.117, 6.124, 5.212], ["Al", 1.118, 1.235, 5.214], ["Cu", 7.468, 9.728, 5.854], ["Al", 6.719, 12.167, 5.882], ["Cu", 7.489, 4.839, 5.865], ["Al", 6.709, 7.276, 5.859], ["Cu", 3.242, 4.858, 5.876], ["Al", 3.997, 7.291, 5.898], ["Cu", 3.241, 9.713, 5.867], ["Al", 4.008, 2.414, 5.858], ["Al", 1.104, 3.608, 6.516], ["Al", 1.127, 8.467, 6.548], ["Al", 5.377, 4.925, 7.265], ["Al", 5.333, 9.83, 7.279], ["Al", 2.437, 11.036, 7.874], ["Al", 8.263, 6.145, 7.926], ["Cu", 7.457, 8.54, 7.929], ["Al", 8.291, 10.998, 7.945], ["Cu", 3.227, 3.681, 7.943], ["Cu", 7.513, 13.385, 7.981], ["Al", 2.461, 6.116, 7.993], ["Cu", 3.231, 8.538, 8.009], ["Al", 5.34, 7.264, 8.61], ["Al", 5.334, 12.172, 8.629], ["Al", 1.042, 3.744, 9.353], ["Al", 1.1, 8.49, 9.391], ["Al", 6.66, 9.884, 9.814], ["Al", 6.698, 4.937, 9.837], ["Al", 3.889, 4.824, 10.066], ["Cu", 3.162, 2.53, 10.076], ["Al", 3.414, 9.849, 10.102], ["Cu", 3.328, 7.201, 10.138], ["Cu", 7.382, 7.357, 10.113], ["Cu", 7.364, 12.239, 10.289], ["Al", 0.981, 6.042, 10.838], ["C", 1.62, 9.55, 11.042], ["Al", 1.077, 1.679, 11.239], ["Al", 5.138, 11.537, 11.379], ["Al", 5.383, 6.494, 11.479], ["Cu", 5.281, 8.951, 11.581], ["Al", 0.126, 8.723, 11.984], ["Al", 7.968, 8.72, 12.042], ["Cu", 6.236, 4.123, 12.113], ["Al", 2.85, 8.478, 12.317], ["Cu", 3.002, 6.03, 12.362], ["Al", 3.053, 3.364, 12.386], ["Al", 7.386, 11.198, 13.001], ["Al", 7.361, 6.142, 13.435], ["Cu", 0.955, 2.563, 13.667], ["Cu", 5.21, 7.495, 13.712], ["Cu", 5.172, 12.319, 13.732], ["Cu", 1.055, 7.413, 13.808], ["Al", 4.485, 9.959, 13.85], ["Al", 1.443, 4.991, 13.881], ["Al", 4.609, 5.033, 13.924], ["Al", 1.755, 10.0, 14.153], ["Al", 7.343, 13.46, 14.601], ["Al", 7.298, 8.801, 14.651], ["Al", 3.077, 2.52, 15.208], ["Al", 3.105, 7.338, 15.24], ["Cu", 5.162, 8.644, 15.907], ["Al", 5.967, 11.093, 15.914], ["Cu", 0.957, 3.722, 15.941], ["Cu", 5.187, 3.741, 15.952], ["Al", 5.939, 6.235, 15.96], ["Al", 0.168, 6.206, 15.977], ["Cu", 0.952, 8.594, 16.0], ["Al", 0.133, 1.345, 16.026], ["Al", 3.068, 5.035, 16.615], ["Al", 3.065, 9.927, 16.641], ["Al", 7.308, 8.547, 17.413], ["Al", 7.311, 13.41, 17.425], ["Cu", 0.95, 4.931, 18.043], ["Al", 4.414, 7.378, 18.019], ["Al", 4.416, 12.246, 18.025], ["Al", 1.715, 2.499, 18.049], ["Cu", 5.19, 9.815, 18.023], ["Cu", 0.942, 9.806, 18.07], ["Cu", 5.193, 4.935, 18.036], ["Al", 1.718, 7.362, 18.067], ["Al", 7.314, 11.058, 18.712], ["Al", 7.31, 6.202, 18.714], ["Al", 3.067, 4.856, 19.453], ["Al", 3.068, 9.733, 19.473], ["Cu", 5.186, 6.113, 20.122], ["Al", 5.952, 3.673, 20.133], ["Cu", 5.187, 10.984, 20.122], ["Al", 5.961, 8.547, 20.128], ["Cu", 0.946, 6.107, 20.137], ["Al", 0.174, 3.671, 20.136], ["Cu", 0.944, 1.238, 20.141], ["Al", 0.169, 8.544, 20.151], ["Al", 3.068, 2.488, 20.815], ["Al", 3.066, 7.358, 20.816]], "upper_crystal": {"fills_the_heights_above_A": 21.172, "vectors_A": [[0.0, -4.8752, 0.0], [8.4873, 0.0, 0.0], [-4.2436, 1.1814, 2.089]], "atoms_A": [["Cu", 0.947, 8.618, 15.949], ["Cu", 0.947, 9.799, 18.038], ["Al", 3.069, 5.004, 16.615], ["Al", -1.175, 8.538, 17.373], ["Al", 0.176, 6.18, 15.949], ["Al", 1.717, 7.362, 18.038]]}}, "notes_on_the_results": {"doubts": ["Its disturbed atoms lie in separate layers, or spread over more than 9 Å, so it may include a fault beside the named boundary, and its values are those of the whole.", "Few or none of the search's random starts led straight to this form, so a lower one may well exist."]}, "run_times": ["r²SCAN relaxation between two leads, in our DFT code (179 atoms): 13 s on one H200.", "r²SCAN relaxation of a bicrystal and its third vector, in our DFT code, 2 runs (138 to 139 atoms): 54 to 86 s each on 32 vCPUs (AMD EPYC, Intel Xeon).", "r²SCAN relaxation between two leads, in our DFT code (180 atoms): 206 s on 32 vCPUs (AMD EPYC 9755).", "r²SCAN transmission in our DFT code, 2 runs (275 to 276 atoms): 7,804 to 11,443 s each on 32 vCPUs (AMD EPYC 9755, Intel Xeon).", "PBEsol transmission in our DFT code (276 atoms): 6,176 s on 32 vCPUs (AMD EPYC 9755).", "LAK transmission in our DFT code (276 atoms): 27,772 s on 32 vCPUs (AMD EPYC 9755).", "PBEsol transmission in our DFT code (275 atoms): 302 s on one H100.", "LAK transmission in our DFT code (275 atoms): 427 s on one H100."]}